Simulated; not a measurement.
{"material": "amorphous AlNdO₃ on GaN", "family": "amorphous insulators on GaN and silicon carbide", "design": {"channel": "GaN", "host": "Al", "guest": "Nd", "share": 0.5, "nitrogen": 0}, "what": "one cell of amorphous AlNdO₃", "formula": "Al21Nd21O63", "method": "Quenched from the melt with the learned potential PET-MAD, which also gave the vibrations, and relaxed with its cell in r²SCAN (our DFT code). The gap with vibrations is from one snapshot, so its difference from the gap at rest is noisy. A gap is at Γ. It passes over one filled level for every 20 anions, and up to as many empty ones that are spread over fewer than ten atoms. The optical permittivity is from r²SCAN in VASP.", "check_against_measurements": {"summary": "Barriers for holes were compared with 18 photoemission values from three groups, mostly of simple oxides on GaN. A change of insulator within one group's values was 0.63 eV off, against 1.03 eV for predicting no change, but among the metal oxides alone it was hardly better than predicting no change. Barriers for electrons failed the same check (1.6 eV off, no better than no change), and oxynitrides, the interface's own dipole and the other properties are unchecked.", "properties": {"barrier for holes": {"bar": "missed, with an error in a change of 0.63 eV, where 0.5 was allowed and predicting no change gives 1.03", "least_change_taken_as_resolved": "0.65 eV"}}, "failed": {"barrier for electrons": "an error in a change of 1.63 eV, against a bar of 0.50 and 1.60 for predicting no change"}}, "known_limit": "Against 12 measured cases on GaN and SiC, ten of this method's conduction edges were within about 0.8 eV, as often high as low. MgO's was about 3 eV too low, and that of an oxide of Al and Ti 1.5 eV too high. So a change in the barrier for electrons between insulators was no better than predicting none. Where our DFT code holds a lanthanide's 4f shell in the core, it uses pslibrary's PAW files with an added f projector. That projector was set by agreement with VASP, so a repeat in VASP isn't wholly independent.", "caveats": ["The learned potential treated Nd as La. DFT has Nd with its 4f shell in the core, so the edges leave out any 4f levels.", "By our own rule, a cell is partly crystallised if its cations' strongest Bragg peak is over half a perfect crystal's. Glassy ones have 0.15 to 0.4 of it, and some lie between.", "The hybrid's gaps of these glasses can miss those of real films by about 2 eV either way. Silica's is 9.9 eV against a measured 8.9 (Afanas'ev and Stesmans, 2000), and MgO's barriers on GaN are 2.3 eV for holes and 0.1 for electrons, against a measured 1.2 and 2.8 (Supardan and colleagues, 2019)."], "quench_ps": 13.8, "partly_crystallised": false, "density_g_cm3": 5.218, "optical_permittivity_zz": 3.441, "gap_ev": {"r2scan": 4.155, "hse06": 5.152, "dielectric_dependent_pbe0": 6.264, "dielectric_dependent_pbe0_with_vibrations": 5.902}, "cations": {"Al": {"anions_around": 4.19, "median_bond_angstrom": 1.768}, "Nd": {"anions_around": 6.952, "median_bond_angstrom": 2.451}}, "largest_force_left_ev_angstrom": 0.021, "structure_from_learned_potential": {"lattice_angstrom": [[11.569, 0.0, 0.0], [0.0, 11.569, 0.0], [0.0, 0.0, 11.569]], "sites_fractional": [["Al", 0.5233, 0.6878, 0.1692], ["O", 0.0696, 0.5232, 0.4274], ["Al", 0.4573, 0.9358, 0.2661], ["Nd", 0.4253, 0.2128, 0.2076], ["Al", 0.4515, 0.0319, 0.7997], ["Nd", 0.1856, 0.0058, 0.2962], ["O", 0.1638, 0.5058, 0.9946], ["Nd", 0.3088, 0.9242, 0.0103], ["Nd", 0.5675, 0.7431, 0.7907], ["O", 0.6645, 0.5157, 0.514], ["Nd", 0.1816, 0.0419, 0.7306], ["O", 0.9367, 0.5729, 0.6414], ["O", 0.3384, 0.9331, 0.8135], ["O", 0.6299, 0.2666, 0.8815], ["O", 0.7675, 0.7433, 0.6775], ["O", 0.3816, 0.4239, 0.4491], ["O", 0.682, 0.5549, 0.7704], ["Al", 0.135, 0.4075, 0.1055], ["O", 0.9422, 0.8618, 0.4625], ["O", 0.8603, 0.6871, 0.3459], ["Nd", 0.3586, 0.5606, 0.9857], ["Al", 0.9966, 0.9446, 0.0754], ["O", 0.5065, 0.8373, 0.154], ["Al", 0.8247, 0.6123, 0.7377], ["Al", 0.656, 0.1192, 0.9055], ["O", 0.7812, 0.4752, 0.2564], ["Nd", 0.8698, 0.2069, 0.6651], ["O", 0.2478, 0.3673, 0.6351], ["O", 0.5642, 0.0498, 0.2229], ["O", 0.5312, 0.0346, 0.9305], ["O", 0.9876, 0.0234, 0.6458], ["O", 0.026, 0.1005, 0.4078], ["Nd", 0.1747, 0.3289, 0.4388], ["O", 0.8479, 0.3201, 0.0815], ["Al", 0.499, 0.3073, 0.811], ["O", 0.7145, 0.8256, 0.9157], ["Nd", 0.3673, 0.5434, 0.6094], ["Nd", 0.4247, 0.2282, 0.5497], ["Al", 0.7749, 0.6265, 0.2386], ["O", 0.5357, 0.2494, 0.3673], ["O", 0.7435, 0.9528, 0.5759], ["O", 0.5168, 0.9269, 0.4143], ["Al", 0.8977, 0.3987, 0.1992], ["Al", 0.0838, 0.1725, 0.9608], ["O", 0.8908, 0.6439, 0.8712], ["Al", 0.1096, 0.5372, 0.2851], ["O", 0.5081, 0.7203, 0.5938], ["O", 0.832, 0.1337, 0.2451], ["Al", 0.6556, 0.4546, 0.6553], ["O", 0.2063, 0.427, 0.2403], ["O", 0.7354, 0.8914, 0.3234], ["O", 0.4551, 0.4127, 0.91], ["O", 0.5345, 0.9448, 0.7041], ["Nd", 0.6482, 0.4335, 0.011], ["Nd", 0.0918, 0.419, 0.7404], ["O", 0.5209, 0.387, 0.6792], ["O", 0.1361, 0.8989, 0.1103], ["O", 0.3499, 0.0249, 0.1828], ["Nd", 0.6697, 0.0886, 0.3955], ["Nd", 0.6711, 0.7703, 0.4846], ["Nd", 0.6908, 0.9294, 0.1232], ["O", 0.2193, 0.7362, 0.9427], ["O", 0.8207, 0.2241, 0.4671], ["O", 0.6294, 0.6558, 0.2731], ["Nd", 0.3681, 0.8767, 0.5407], ["Al", 0.8777, 0.8391, 0.3278], ["O", 0.9412, 0.8486, 0.9692], ["O", 0.9748, 0.0939, 0.0446], ["O", 0.427, 0.1802, 0.7717], ["O", 0.1596, 0.9193, 0.4838], ["O", 0.3967, 0.6288, 0.2283], ["Al", 0.2338, 0.7238, 0.7898], ["O", 0.1587, 0.6746, 0.2478], ["Al", 0.8513, 0.1702, 0.0996], ["Al", 0.0224, 0.9817, 0.5041], ["O", 0.0113, 0.498, 0.1654], ["Al", 0.8263, 0.7405, 0.967], ["O", 0.6072, 0.1519, 0.5843], ["Al", 0.9166, 0.191, 0.3567], ["O", 0.7857, 0.379, 0.6627], ["O", 0.1342, 0.2684, 0.0628], ["O", 0.1837, 0.0631, 0.9311], ["Nd", 0.547, 0.4575, 0.3448], ["O", 0.3804, 0.666, 0.8024], ["O", 0.1861, 0.6006, 0.7045], ["Nd", 0.068, 0.6892, 0.0561], ["O", 0.7414, 0.1008, 0.0263], ["O", 0.9272, 0.8974, 0.1996], ["O", 0.9707, 0.3243, 0.3105], ["O", 0.3296, 0.8519, 0.318], ["Nd", 0.0837, 0.7053, 0.5439], ["O", 0.3228, 0.0626, 0.5947], ["O", 0.7351, 0.0656, 0.7822], ["Al", 0.2958, 0.7037, 0.3159], ["O", 0.0373, 0.225, 0.8242], ["O", 0.547, 0.6251, 0.0318], ["Al", 0.6473, 0.0308, 0.658], ["O", 0.2777, 0.6778, 0.4674], ["O", 0.5349, 0.3868, 0.1531], ["O", 0.1525, 0.8259, 0.7105], ["Nd", 0.8724, 0.4504, 0.4832], ["O", 0.0135, 0.33, 0.5803], ["O", 0.8114, 0.6776, 0.1017], ["Nd", 0.862, 0.8962, 0.7498], ["O", 0.2841, 0.1818, 0.3547]]}, "structure_after_r2scan": {"lattice_angstrom": [[11.909, 0.124, -0.329], [0.124, 11.194, 0.173], [-0.329, 0.173, 11.004]], "sites_fractional": [["Al", 0.5099, 0.6935, 0.1655], ["O", 0.067, 0.537, 0.43], ["Al", 0.4486, 0.9461, 0.2608], ["Nd", 0.4074, 0.2266, 0.2112], ["Al", 0.4445, 0.0166, 0.772], ["Nd", 0.1796, 0.0137, 0.2962], ["O", 0.1697, 0.4869, 0.9784], ["Nd", 0.3033, 0.9256, 0.0151], ["Nd", 0.5742, 0.7281, 0.7988], ["O", 0.6752, 0.5165, 0.5041], ["Nd", 0.1822, 0.0214, 0.7178], ["O", 0.9673, 0.5765, 0.6649], ["O", 0.3426, 0.8993, 0.8108], ["O", 0.6393, 0.2651, 0.8812], ["O", 0.7733, 0.7069, 0.6674], ["O", 0.3767, 0.4254, 0.446], ["O", 0.6738, 0.5435, 0.7999], ["Al", 0.1317, 0.3999, 0.1034], ["O", 0.9404, 0.8583, 0.487], ["O", 0.8444, 0.6784, 0.3606], ["Nd", 0.3668, 0.5414, 0.9968], ["Al", 0.9972, 0.9377, 0.0904], ["O", 0.4808, 0.8458, 0.1406], ["Al", 0.8375, 0.5789, 0.7516], ["Al", 0.6603, 0.109, 0.8928], ["O", 0.7645, 0.4921, 0.1979], ["Nd", 0.8809, 0.2191, 0.6899], ["O", 0.2515, 0.3583, 0.6361], ["O", 0.5491, 0.0604, 0.212], ["O", 0.543, 0.0153, 0.9133], ["O", 0.985, 0.0358, 0.6503], ["O", 0.0284, 0.1174, 0.406], ["Nd", 0.1639, 0.3299, 0.4463], ["O", 0.8454, 0.3188, 0.0624], ["Al", 0.5106, 0.3053, 0.8015], ["O", 0.7279, 0.8312, 0.8876], ["Nd", 0.3686, 0.5369, 0.6212], ["Nd", 0.4228, 0.2259, 0.5432], ["Al", 0.7547, 0.6412, 0.2357], ["O", 0.533, 0.258, 0.3628], ["O", 0.7363, 0.9369, 0.5653], ["O", 0.5203, 0.9194, 0.408], ["Al", 0.8894, 0.4128, 0.177], ["Al", 0.0851, 0.1693, 0.9678], ["O", 0.8907, 0.6251, 0.899], ["Al", 0.1, 0.5435, 0.2804], ["O", 0.5096, 0.6951, 0.5874], ["O", 0.8255, 0.1467, 0.2514], ["Al", 0.6608, 0.4642, 0.6572], ["O", 0.194, 0.426, 0.249], ["O", 0.7379, 0.8951, 0.31], ["O", 0.458, 0.4138, 0.8897], ["O", 0.5396, 0.9226, 0.6926], ["Nd", 0.643, 0.4367, 0.0066], ["Nd", 0.1076, 0.4255, 0.7494], ["O", 0.5349, 0.3843, 0.6615], ["O", 0.1396, 0.901, 0.1055], ["O", 0.337, 0.0404, 0.1818], ["Nd", 0.6689, 0.0916, 0.3845], ["Nd", 0.6658, 0.7554, 0.4808], ["Nd", 0.6608, 0.9224, 0.1029], ["O", 0.2518, 0.7265, 0.9633], ["O", 0.8179, 0.2264, 0.485], ["O", 0.616, 0.663, 0.2799], ["Nd", 0.3855, 0.8616, 0.5329], ["Al", 0.8752, 0.8376, 0.3388], ["O", 0.9461, 0.8417, 0.9771], ["O", 0.9766, 0.092, 0.0502], ["O", 0.4411, 0.1776, 0.7668], ["O", 0.1557, 0.9275, 0.4985], ["O", 0.3919, 0.6284, 0.2267], ["Al", 0.2631, 0.7391, 0.8015], ["O", 0.1575, 0.6761, 0.2328], ["Al", 0.8498, 0.1652, 0.0972], ["Al", 0.0175, 0.9896, 0.5038], ["O", 0.009, 0.5036, 0.1457], ["Al", 0.8285, 0.7458, 0.9703], ["O", 0.595, 0.1381, 0.5684], ["Al", 0.9077, 0.2081, 0.3682], ["O", 0.8077, 0.4229, 0.6887], ["O", 0.1439, 0.2498, 0.0876], ["O", 0.1857, 0.07, 0.9162], ["Nd", 0.531, 0.4638, 0.349], ["O", 0.3959, 0.6586, 0.8075], ["O", 0.2068, 0.6076, 0.7139], ["Nd", 0.0832, 0.6855, 0.0246], ["O", 0.7474, 0.0827, 0.0232], ["O", 0.9643, 0.9031, 0.2386], ["O", 0.9481, 0.3507, 0.3167], ["O", 0.324, 0.857, 0.3167], ["Nd", 0.0969, 0.7095, 0.558], ["O", 0.3475, 0.0408, 0.6224], ["O", 0.7426, 0.0657, 0.7684], ["Al", 0.2893, 0.7036, 0.3109], ["O", 0.0272, 0.2516, 0.8403], ["O", 0.5476, 0.6365, 0.026], ["Al", 0.646, 0.0175, 0.6505], ["O", 0.2773, 0.68, 0.4713], ["O", 0.4971, 0.4062, 0.1404], ["O", 0.1374, 0.823, 0.7414], ["Nd", 0.8833, 0.4725, 0.4916], ["O", 0.0141, 0.3324, 0.5853], ["O", 0.7806, 0.735, 0.1144], ["Nd", 0.8609, 0.8795, 0.7237], ["O", 0.2833, 0.1802, 0.3754]]}, "run_times": ["r²SCAN and HSE06 on the channel's crystal in our DFT code (4 atoms): 11 s on 16 vCPUs (Intel Xeon).", "melt, quench and vibrations of the glass with PET-MAD, 6 runs (105 atoms): 1,451 to 5,442 s each on 4 vCPUs (AMD EPYC, Intel Xeon).", "r²SCAN relaxation of the glass in our DFT code, 6 runs (105 atoms): 212 to 627 s each on 16 vCPUs (AMD EPYC, Intel Xeon).", "levels of the glass in our DFT code, once with HSE06 and twice with dielectric-dependent PBE0, 6 runs (105 atoms): 181 to 451 s each on 16 vCPUs (AMD EPYC).", "melt and quench of the insulator on the channel with PET-MAD, 10 runs (287 atoms): 630 to 2,578 s each on 16 vCPUs (AMD EPYC, Intel Xeon).", "r²SCAN relaxation of the stack in our DFT code, 10 runs (377 atoms): 400 to 928 s each on 16 vCPUs (AMD EPYC, Intel Xeon)."]}